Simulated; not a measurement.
{"formula": "Mg2ZrS4", "space_group": "Cmcm", "property": "refractive index and optical absorption", "method": {"name": "r²SCAN by independent particles, moved to HSE06's gap, without excitons, local fields, phonons or spin–orbit coupling", "program": "dft", "known_error": "In our tests on 54 crystals with direct gaps over 1.2 eV, it missed the refractive index measured below the gap by 3% on average, while Abbe numbers were about a quarter too high, and absorption near the edge was often only half the measured."}, "notes": ["The onsets share the error of HSE06's gap. In our tests on 150 semiconductors to which it gave 1 to 4 eV, HSE06 missed the measured gap by 0.3 eV on average, and was up to about 1 eV too narrow in ionic ones."], "caution": "Some of these results are doubtful; see the notes after them.", "structure": {"cell": {"a": 3.554, "b": 12.147, "c": 12.218}, "sites": [["Mg", "8f", 0, 0.3749, 0.0656], ["Zr", "4c", 0, 0.1226, 0.25], ["S", "4a", 0, 0, 0], ["S", "4c", 0, 0.4695, 0.25], ["S", "8f", 0, 0.2796, 0.6214]], "relaxed_in": "r²SCAN", "starting_structure": "a calculated one from the Alexandria database"}, "values": {"refractive_index_at_long_wavelengths": 2.73, "electronic_permittivity": 7.47, "refractive_index_at_589_nm": 2.94, "refractive_index_at_589_nm_by_polarisation": {"along a": 3.04, "along b": 2.98, "along c": 2.8}, "birefringence_at_long_wavelengths": 0.204, "birefringence_at_589_nm": 0.238, "abbe_number": null, "onset_of_direct_absorption_at_1_per_μm_eV": 1.38, "onset_above_band_gap_eV": 0.3, "onset_of_direct_absorption_at_10_per_μm_eV": 2.86, "direct_absorption_at_589_nm_per_μm": 4.1, "efficiency_of_an_ideal_solar_cell_0.5_μm_thick_by_direct_absorption_percent": 23.6}, "ground_state": {"method": "r²SCAN", "program": "dft", "energy_above_hull_meV_per_atom": 67, "magnetic_order": "none"}, "notes_on_the_results": {"notes": ["Every transition is moved up by 0.45 eV, which makes the least direct gap 1.36 eV, as in HSE06. The band gap in HSE06 is 1.08 eV, and without phonons nothing is absorbed between the two.", "The transition across r²SCAN's least direct gap, at Γ, is weak: its Kane energy 2|p|²/m is 0.24 eV, as a mean over polarisations (0.00 along a, 0.00 along b and 0.71 along c). The first transition at that point whose mean Kane energy is 1 eV or more lies 2.32 eV higher.", "Some polarisation reaches 1 per μm at 1.36 eV, and at 2.11 eV all of them do, a spread of 0.75 eV. By axis, it is first reached at 1.68 eV along a, 2.11 eV along b and 1.36 eV along c.", "Up to 8 eV, the mean ε₂, smoothed by 0.1 eV, has peaks of 8.5 at 3.8 eV and 7.1 at 5.9 eV.", "Light of 589 nm lies above the direct gap, so the index there is the real part of a complex one, which we haven't tested and which can change fast with the wavelength. The mean index rises by 0.1063 from 656 to 486 nm, for an Abbe number of 18.3, which doesn't count, since the crystal absorbs at or near those wavelengths.", "Sunlight (AM1.5G) offers 44.5 mA/cm² above the band gap of 1.08 eV, of which a film 500 nm thick on a mirror, with no reflection at its front, absorbs 32.7 by direct transitions. With only the radiative loss of a perfect absorber with that gap, a film's efficiency would be 23.6%.", "The remaining notes are on the crystal's structure and ground state.", "At its size, the gap in r²SCAN is typically 20 to 40% too narrow, by our tests, and can be under half the real one."]}, "run_times": {"this_property": ["HSE06 single point with band energies (14 atoms, 96 k-points, bands at 3 k-points): 31 s on 16 vCPUs (AMD EPYC).", "r²SCAN single point with independent-particle optics (14 atoms, 180 k-points, 118 bands, k·p interpolation between the k-points): 99 s on 4 vCPUs (AMD EPYC).", "r²SCAN single point with independent-particle optics (14 atoms, 180 k-points, 1 k-point for the optics, 30 empty bands): 29 s on 4 vCPUs (AMD EPYC).", "Together these used 17 vCPU-minutes."]}}